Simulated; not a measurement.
{"formula": "SrGa4O7", "space_group": "Pmn2_1", "property": "electronic permittivity and Born charges", "method": {"name": "HSE06 perturbation theory, with the ions held, on the structure from r²SCAN", "program": "dft", "known_error": "In our tests of HSE06 on 19 crystals without moments, the electronic permittivity was typically 2% from the measured one, and at worst 35% too low."}, "notes": ["The indices and the reflectance, at normal incidence, hold well below the gap and above the vibrations, and the polarisability is by Clausius and Mossotti's relation. A single permittivity is a mean over directions, and the single index and the reflectance follow from the mean electronic permittivity. The principal indices are listed lowest first, and the birefringence is their spread.", "Tensors have x along a and y in the plane of a and b, and a Born tensor is that of the atom at its site's listed position, with a row for each direction of the field. An element's sites are numbered in the structure's order.", "The structure's stability wasn't tested in HSE06.", "The remaining notes are on the crystal's structure and ground state.", "The gap in r²SCAN is typically 20 to 30% too narrow, by our tests."], "caution": "Some of these results are doubtful; see the notes after them.", "structure": {"cell": {"a": 13.11, "b": 5.213, "c": 4.961}, "sites": [["Sr", "2a", 0, 0.1319, 0], ["Ga", "4b", 0.1172, 0.6696, 0.4585], ["Ga", "4b", 0.2486, 0.1816, 0.4442], ["O", "2a", 0, 0.8133, 0.3396], ["O", "4b", 0.1253, 0.7394, 0.8201], ["O", "4b", 0.1277, 0.3323, 0.3628], ["O", "4b", 0.2316, 0.8429, 0.317]], "relaxed_in": "r²SCAN", "starting_structure": "a calculated one from the Alexandria database"}, "values": {"electronic_permittivity": 3.01, "refractive_index": 1.74, "principal_refractive_indices": [1.73, 1.738, 1.738], "birefringence": 0.008, "reflectance_below_the_gap": 0.072, "electronic_polarisability_Å3_per_formula_unit": 16.2, "electronic_permittivity_tensor": [[3.02, 0, 0], [0, 2.99, 0], [0, 0, 3.02]], "born_charges_e": [{"site": "Sr", "mean": 2.59, "tensor": [[2.61, 0, 0], [0, 2.59, 0.02], [0, 0.07, 2.56]]}, {"site": "Ga1", "mean": 2.71, "tensor": [[2.74, -0.26, 0.26], [0.1, 2.73, 0.15], [-0.1, 0.02, 2.65]]}, {"site": "Ga2", "mean": 2.64, "tensor": [[2.5, 0.06, 0.19], [-0.2, 2.6, -0.08], [-0.15, 0.07, 2.82]]}, {"site": "O1", "mean": -1.95, "tensor": [[-2.54, 0, 0], [0, -1.66, 0.36], [0, 0.39, -1.66]]}, {"site": "O2", "mean": -1.83, "tensor": [[-1.83, 0, -0.26], [-0.13, -1.47, -0.26], [-0.27, -0.28, -2.18]]}, {"site": "O3", "mean": -1.86, "tensor": [[-1.86, 0.28, -0.22], [0.39, -2.27, -0.18], [-0.11, -0.15, -1.45]]}, {"site": "O4", "mean": -1.98, "tensor": [[-1.59, -0.39, 0.25], [-0.36, -2.05, -0.17], [0.36, -0.13, -2.31]]}]}, "ground_state": {"method": "r²SCAN", "program": "dft", "energy_above_hull_meV_per_atom": 67, "magnetic_order": "none"}, "notes_on_the_results": {"notes": ["Those differ slightly, which adds to the error of any difference between the runs, and can by itself fail a check.", "The field's k-mesh was a little too coarse. So HSE06's response is corrected by two thirds of the change that r²SCAN shows from that mesh to a converged one, since HSE06's electronic permittivity changed by about that share in our tests. Uncorrected, the mean electronic permittivity is 2.99.", "The remaining notes are on the crystal's structure and ground state.", "Another structure of this formula, a measured one (COD 2002229) in space group C2/c, lies 63 meV per atom below the crystal."]}, "run_times": {"this_property": ["HSE06 single point (24 atoms, 8 k-points): 15 s on 16 vCPUs (Intel Xeon).", "HSE06 DFPT permittivity and Born charges with their ground state (24 atoms, 8 k-points): 8.8 min on 16 vCPUs (Intel Xeon).", "r²SCAN DFPT permittivity and Born charges with their ground state (24 atoms, 8 k-points): 35 s on 16 vCPUs (AMD EPYC).", "r²SCAN DFPT permittivity and Born charges with their ground state (24 atoms, 32 k-points, further k-points of its own for the field's response): 31 s on 16 vCPUs (AMD EPYC).", "Together these used 2.7 vCPU-hours."]}}